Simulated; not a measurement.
{"formula": "Bi6SiTe10", "space_group": "R-3m", "property": "orbital make-up of the electronic states", "method": {"name": "r²SCAN+rVV10, with Löwdin's projections of the states", "program": "our DFT code", "known_error": "In our tests on 61 crystals, our DFT code and VASP agreed within 0.05 eV on a centre and 1 point on a share nine times in ten, but another choice of orbitals often changes a share by 10 to 60% of itself, and typically moves a centre by 0.1 eV, or by 0.3 for an early metal's d and 0.7 for a metal's p."}, "notes": ["Our DFT code projects the states on free atoms' orbitals, made orthogonal by Löwdin's method, and our own script averages over energy, so counts and shares are approximate.", "A shell's centre is the mean energy of the middle 80% of its filled states, over all its element's atoms, and its marks are the means around their 10% and 90% points. Its count includes its share of the bonds, so a formally empty shell has one too.", "Energies are from the valence-band top, and states are counted down to −17 eV. A shell may have gaps between its marks, so its centre is a mean and needn't be a level. Weight in a distant band can pull a mark far out, and the centre too.", "The shares of the highest filled and the lowest empty state are means over any states that are degenerate with them. Those within 0.3 eV can differ, since a flatter band nearby can outweigh that state.", "The rest of the states lies in shells that aren't named, such as most elements' outer s, or in no orbital, as between the atoms.", "These states are calculated without spin–orbit coupling, which would split Bi 6p and Te 5p, and could mix or swap the make-up of the band edges.", "The remaining notes are on the crystal's structure and ground state.", "Without spin–orbit coupling, the gap in r²SCAN+rVV10 of a compound of Pb, Bi or Po can be far wider than the real one, as it is in PbTe and Bi₂Te₃.", "With spin–orbit coupling a gap in r²SCAN+rVV10 is usually too narrow, so it needn't be nearer the real one than the gap without."], "values": {"filled_shells": {"Bi 6s": {"electrons_per_atom": 2.0, "centre_eV": -10.93, "lower_mark_eV": -13.0, "upper_mark_eV": -4.8}, "Bi 6p": {"electrons_per_atom": 2.6, "centre_eV": null, "lower_mark_eV": null, "upper_mark_eV": -1.8}, "Si 3p": {"electrons_per_atom": 2.2, "centre_eV": null, "lower_mark_eV": null, "upper_mark_eV": -1.7}, "Te 5s": {"electrons_per_atom": 1.9, "centre_eV": -10.89, "lower_mark_eV": -12.6, "upper_mark_eV": -7.4}, "Te 5p": {"electrons_per_atom": 4.3, "centre_eV": -2.41, "lower_mark_eV": -5.2, "upper_mark_eV": -0.7}}, "shares_within_0.3_eV_of_the_valence_band_top_percent": {"Te 5p": 73, "Bi 6p": 5, "Bi 6s": 4, "Te 5s": 1, "the rest": 17}, "shares_within_0.3_eV_of_the_conduction_band_bottom_percent": {"Bi 6p": 50, "Te 5p": 19, "Si 3p": 19, "Te 5s": 8, "Bi 6s": 1, "the rest": 4}, "shares_of_the_highest_filled_state_percent": {"Te 5p": 81, "Bi 6s": 12, "Te 5s": 1, "Bi 6p": 1, "the rest": 5}, "shares_of_the_lowest_empty_state_percent": {"Bi 6p": 43, "Si 3p": 28, "Te 5s": 21, "Te 5p": 4, "the rest": 4}}, "structure": {"cell": {"a": 4.353, "c": 104.715}, "sites": [["Bi", "6c", 0, 0, 0.2368], ["Bi", "6c", 0, 0, 0.2984], ["Bi", "6c", 0, 0, 0.4692], ["Si", "3a", 0, 0, 0], ["Te", "6c", 0, 0, 0.0515], ["Te", "6c", 0, 0, 0.1162], ["Te", "6c", 0, 0, 0.181], ["Te", "6c", 0, 0, 0.3482], ["Te", "6c", 0, 0, 0.4133]], "relaxed_in": "r²SCAN+rVV10", "starting_structure": "a guess, made by putting other elements into another crystal's structure, and relaxing or resizing it with learned potentials"}, "ground_state": {"method": "r²SCAN+rVV10", "program": "our DFT code", "energy_above_hull_meV_per_atom": 53, "magnetic_order": "none"}, "notes_on_the_results": {"notes": ["Part of Bi 6p lies far down, among the s bands, which pull its lower mark down to −9.1 eV, and can pull its centre too, which comes out at −3.66 eV, so neither is given as a value.", "Part of Si 3p lies far down, among the s bands, which pull its lower mark down to −10.3 eV, and can pull its centre too, which comes out at −3.82 eV, so neither is given as a value."]}, "run_times": {"this_property": ["Our DFT code, r²SCAN+rVV10 single point with density of states (17 atoms, 8×8×8 k-mesh, 15×15×15 k-mesh for the density of states): 3.0 min on 16 vCPUs (AMD EPYC)."]}}